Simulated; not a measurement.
{"formula": "ZnGeO3", "space_group": "R-3", "property": "self-trapping of a carrier as a small polaron", "of": {"carrier": "electron"}, "method": {"name": "r²SCAN supercell at one k-point, searched from several distortions in PBEsol, with the carrier's self-interaction avoided by taking its energy from an orbital of the distorted, neutral cell and its forces from a run with a twentieth of it, and corrected for the cell's size", "program": "VASP 6.6.1, with our DFT code for the permittivities, and pydefect 0.10.1 for the correction", "known_error": "In 34 cases in oxides and halides, of which only three were free holes, it agreed with measurement on whether a carrier traps itself."}, "notes": ["A starting distortion around a single atom was calculated for Ge and Zn, and for no other element.", "The remaining notes are on the crystal's structure and ground state.", "The gap in r²SCAN is typically 20 to 30% too narrow, by our tests."], "caution": "The crystal's structure or ground state is in some doubt; see the notes after the results.", "structure": {"cell": {"a": 4.966, "c": 13.852}, "sites": [["Zn", "6c", 0, 0, 0.1326], ["Ge", "6c", 0, 0, 0.3437], ["O", "18f", 0.015, 0.3765, 0.9237]], "relaxed_in": "r²SCAN", "starting_structure": "a calculated one from the Materials Project"}, "values": {"trapping_energy_eV": 0.0}, "ground_state": {"method": "r²SCAN", "program": "our DFT code", "energy_above_hull_meV_per_atom": 16, "magnetic_order": "none"}, "notes_on_the_results": {"notes": ["The supercell has 80 atoms, and its images lie 9.9 Å apart. In that cell, at one mean-value k-point, away from Γ, VASP relaxed three starting distortions with PBEsol, in which none bound the electron, and then the likeliest that hadn't stayed localised with r²SCAN. In r²SCAN, at that k-point, the undistorted cell's lowest empty orbital is 49% on O, 28% on Ge and 23% on Zn, counting only what lies within spheres about the atoms, which would miss much of it if it is s-like.", "No self-trapped electron was found. Held on a single Ge (one with 6 O neighbours), it costs 1.23 eV more than a free electron at the conduction-band bottom, and is on the verge of spreading out. So the trapping energy is given as 0. A large polaron, wider than the cell, isn't ruled out.", "The remaining notes are on the crystal's structure and ground state.", "Learned potentials relaxed some other structures of this formula and put them higher, and DFT didn't calculate them, so one may still be lower."]}, "run_times": {"this_property": ["Our DFT code, r²SCAN single point (10 atoms, 98 k-points): 5 s on 4 vCPUs (Intel Xeon 6975P-C).", "Our DFT code, r²SCAN DFPT Γ-point phonons, permittivity and Born charges with their ground state (10 atoms, 98 k-points, further k-points of its own for the field's response): 24 s on 4 vCPUs (AMD EPYC).", "pydefect, finite-size charge corrections, 2 runs: 5 to 6 s each on 4 vCPUs (AMD EPYC)."]}}